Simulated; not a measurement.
{"material": "CaNi2P2", "structure_type": "space group I4/mmm", "space_group": "I4/mmm (139)", "method": "Plane-wave PAW DFT, on a perfect, fully ordered crystal. r²SCAN, PBEsol and RPBE each relaxed it at 0 K within its space group, and searched its primitive cell for a lower electronic or magnetic state. Each keeps its own lattice. The main method is r²SCAN, whose lattice and moments any further method takes, with no such search. Spin–orbit coupling is left out unless it's named. Each film or square line is a flawless single crystal at 295 K, with the bulk's bands, and with walls that are assumed to scatter every electron diffusely. Grain boundaries, liners, surface states and confinement are left out, so the narrowest widths only show that model's limit. It's solved in the relaxation-time approximation, in which each state takes the transport time of the nearest patch of the Fermi surface in the bulk's full Boltzmann solution for scattering by phonons. A mean is over 192 evenly spread orientations, as for long grains in series.", "lab_check": "This model passed its lab check on elemental metals' films. With diffuse faces the main method differed from 16 measured rises in resistivity of thin single-crystal films, of 6 elemental metals and nearly all from one laboratory, by 39% on average (12 too low), where our limit for passing is 50%, and gave about half of the one magnet's. It differed from 12 less certain values by a factor of 1.5 on average. An earlier study of this model missed a stricter limit on more films. Lines are unchecked. No compound has a firm check.", "conventional_cell_by_method": {"r²SCAN": {"a_A": 3.8875, "c_A": 9.3218}, "PBEsol": {"a_A": 3.8613, "c_A": 9.2613}, "RPBE": {"a_A": 3.9567, "c_A": 9.4586}}, "primitive_cell_in_r²SCAN": {"vectors_A": [[-1.9438, 1.9438, 4.6609], [1.9438, -1.9438, 4.6609], [1.9438, 1.9438, -4.6609]], "fractional_sites": [["Ca", 0.0, 0.0, 0.0], ["Ni", 0.75, 0.25, 0.5], ["Ni", 0.25, 0.75, 0.5], ["P", 0.3753, 0.3753, 0.0], ["P", 0.6247, 0.6247, 0.0]]}, "largest_difference_from_a_fuller_solution_on_the_Cartesian_axes_at_5_to_20_nm_percent": {"r²SCAN": 1.4, "PBEsol": 1.3, "RPBE": 1.3}, "widths_nm": [2, 3, 4, 5, 7, 10, 15, 20, 30, 50], "mean_resistivity_uohm_cm": {"r²SCAN": {"bulk": 15.0, "film": [43.9, 35.3, 30.8, 27.9, 24.4, 21.6, 19.4, 18.3, 17.1, 16.2], "line": [77.4, 57.2, 47.0, 40.7, 33.5, 28.0, 23.6, 21.4, 19.2, 17.4]}, "PBEsol": {"bulk": 13.3, "film": [41.5, 33.2, 28.7, 25.9, 22.6, 19.9, 17.7, 16.6, 15.4, 14.6], "line": [74.8, 54.9, 44.8, 38.7, 31.6, 26.1, 21.8, 19.6, 17.5, 15.7]}, "RPBE": {"bulk": 16.1, "film": [46.0, 37.1, 32.3, 29.3, 25.7, 22.9, 20.6, 19.4, 18.3, 17.4], "line": [80.5, 59.6, 49.0, 42.6, 35.1, 29.4, 24.9, 22.6, 20.3, 18.6]}}, "least_and_most_of_the_orientations_tried_in_r²SCAN_uohm_cm": {"film": {"5 nm": [16.7, 34.2], "10 nm": [13.3, 26.6], "20 nm": [11.3, 22.4]}, "line": {"5 nm": [27.1, 48.9], "10 nm": [18.0, 33.5], "20 nm": [13.4, 25.6]}}, "by_top_face_in_r²SCAN_uohm_cm": {"(001), with the current along [100]": {"film": {"5 nm": 33.1, "10 nm": 26.5, "20 nm": 22.4}, "line": {"5 nm": 48.4, "10 nm": 33.2, "20 nm": 25.4}}, "(001), with the current at right angles to [100]": {"film": {"5 nm": 33.1, "10 nm": 26.5, "20 nm": 22.4}, "line": {"5 nm": 48.4, "10 nm": 33.2, "20 nm": 25.4}}, "(100), with the current along [010]": {"film": {"5 nm": 29.7, "10 nm": 23.8, "20 nm": 20.7}, "line": {"5 nm": 48.3, "10 nm": 33.2, "20 nm": 25.4}}, "(100), with the current at right angles to [010]": {"film": {"5 nm": 16.7, "10 nm": 13.3, "20 nm": 11.3}, "line": {"5 nm": 27.1, "10 nm": 18.0, "20 nm": 13.4}}, "(110), with the current along [1-11]": {"film": {"5 nm": 21.9, "10 nm": 16.7, "20 nm": 14.0}, "line": {"5 nm": 31.3, "10 nm": 21.3, "20 nm": 16.3}}, "(110), with the current at right angles to [1-11]": {"film": {"5 nm": 27.8, "10 nm": 21.8, "20 nm": 18.6}, "line": {"5 nm": 43.4, "10 nm": 29.5, "20 nm": 22.5}}, "(101), with the current along [010]": {"film": {"5 nm": 32.5, "10 nm": 25.1, "20 nm": 21.3}, "line": {"5 nm": 48.9, "10 nm": 33.5, "20 nm": 25.6}}, "(101), with the current at right angles to [010]": {"film": {"5 nm": 19.5, "10 nm": 15.2, "20 nm": 12.9}, "line": {"5 nm": 27.7, "10 nm": 19.2, "20 nm": 14.8}}, "(111), with the current along [1-10]": {"film": {"5 nm": 31.2, "10 nm": 24.7, "20 nm": 21.2}, "line": {"5 nm": 47.0, "10 nm": 33.0, "20 nm": 25.5}}, "(111), with the current at right angles to [1-10]": {"film": {"5 nm": 18.1, "10 nm": 14.2, "20 nm": 12.1}, "line": {"5 nm": 28.6, "10 nm": 19.0, "20 nm": 14.3}}}, "mean_resistivity_of_a_10_nm_line": {"range_across_methods_as_percent_of_their_mean": 12.0, "over_copper's_in_the_same_functional": {"r²SCAN": 3.44, "PBEsol": 3.25, "RPBE": 3.38}}, "mean_resistivity_of_a_5_nm_line": {"range_across_methods_as_percent_of_their_mean": 9.5, "over_copper's_in_the_same_functional": {"r²SCAN": 2.81, "PBEsol": 2.69, "RPBE": 2.76}}, "run_times": ["r²SCAN relaxation of the crystal, with a search for lower electronic states, in the DFT code (5 atoms): 242 s on 32 vCPUs (AMD EPYC).", "PBEsol relaxation of the crystal, with a search for lower electronic states, in the DFT code (5 atoms): 290 s on 32 vCPUs (AMD EPYC 9755).", "RPBE relaxation of the crystal, with a search for lower electronic states, in the DFT code (5 atoms): 272 s on 32 vCPUs (AMD EPYC 9755).", "r²SCAN phonons and phonon-limited resistivity, in the DFT code (5 atoms): 2,846 s on 32 vCPUs (AMD EPYC 9755).", "PBEsol phonons and phonon-limited resistivity, in the DFT code (5 atoms): 881 s on 32 vCPUs (AMD EPYC 9755).", "RPBE phonons and phonon-limited resistivity, in the DFT code (5 atoms): 962 s on 32 vCPUs (Intel Xeon)."]}